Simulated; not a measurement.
{"formula": "YbPd2Si2", "space_group": "I4/mmm", "property": "surface energy and work function", "of": {"face": "(1 0 1)", "termination": "half a plane of Yb, with Pd at 0.95 Å beneath it as cut"}, "method": {"name": "r²SCAN on a slab", "program": "dft", "known_error": "In our r²SCAN tests on four faces of Fe and Ni, work functions were 0.25 to 1.0 eV too low, and Fe's mean surface energy matched measurement; other magnets' are untested."}, "notes": ["The slab was started in the crystal's magnetic order, and no other was tried at the face.", "The surface stress is rough: in our test on one face of a metal, it went from 0.8 to 1.9 N/m with the mesh and the thickness.", "The cut leaves half of one plane on each side, and a face that ends in a whole plane can have very different values.", "The cut breaks 18.0 Yb–Pd (3.23 Å), 18.0 Yb–Si (3.15 Å), 9.0 Pd–Pd (2.93 Å) and 9.0 Pd–Si (2.45 Å) bonds per nm², for the two new faces together.", "The slab is bare and stoichiometric. A learned potential (PET-OMat) chose its cut and starting positions, from which r²SCAN relaxed it. A reconstruction may have been missed, and no other thickness was tried.", "The values leave out spin–orbit coupling.", "The remaining notes are on the crystal's structure and ground state.", "r²SCAN binds trivalent Yb too weakly, by about 0.6 eV for each Yb atom beyond its usual error, and divalent YbCl₂ by 0.4, in our tests against measurement. It also puts Yb's filled 4f levels too high, which narrows the gap of a compound of divalent Yb or closes it."], "caution": "The crystal's structure or ground state is in some doubt; see the notes after the results.", "values": {"surface_energy_J_per_m2": 1.44, "work_function_eV": 3.04, "tensile_surface_stress_averaged_over_directions_N_per_m": 0.6, "outer_atoms_move_out_from_slab_middle_A": {"Yb": -0.26}}, "structure": {"cell": {"a": 4.141, "c": 9.893}, "sites": [["Yb", "2a", 0, 0, 0], ["Pd", "4d", 0, 0.5, 0.25], ["Si", "4e", 0, 0, 0.3822]], "relaxed_in": "r²SCAN", "starting_structure": "a calculated one from the Materials Project", "slab": {"atoms": 30, "thickness_A": 11.5, "surface_cell": {"a": 5.75, "b": 8.28, "gamma": 68.9}}}, "ground_state": {"method": "r²SCAN", "program": "dft", "energy_above_hull_meV_per_atom": 0, "magnetic_order": "ferromagnetic", "kind_of_order_is_decided_in_this_method": false}, "notes_on_the_results": {"notes": ["Another cut of this face gives 1.46 J/m², as the mean of its two sides.", "The remaining notes are on the crystal's structure and ground state.", "The magnetic order is undecided, since the lowest states are too close to rank with confidence. DFT often gives a metal weak moments that the real one lacks, so this one's may not be real."]}, "run_times": {"this_property": ["The learned potential PET-OMat, first guess at the structure, which DFT may not use (5 atoms): 7 s on 4 vCPUs (AMD EPYC).", "The learned potential PET-OMat, screening and relaxations of candidate slabs, 4 runs (at most 96 atoms): from 34 s (1 face) to 3.1 min (12 faces) on 16 vCPUs (AMD EPYC), summing to 5.0 min.", "r²SCAN relaxation in a fixed cell, 6 runs (spin-polarised, cell with vacuum, 5 steps): from 39 s (15 atoms, 81 k-points) to 2.1 min (30 atoms, 49 k-points) on 16 vCPUs (AMD EPYC), summing to 8.6 min.", "r²SCAN single point, 12 runs (spin-polarised): from 10 s (5 atoms, 14×14×14 k-mesh) to 3.1 min (30 atoms, 100 k-points, cell with vacuum) on 16 vCPUs (AMD EPYC), summing to 15 min.", "Together these used 7.6 vCPU-hours.", "These runs were for 6 cuts of its faces together."]}}